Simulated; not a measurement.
{"formula": "Ca2RhN2", "space_group": "C2/m", "property": "band gap", "method": {"name": "HSE06, without phonons or spin–orbit coupling", "program": "dft", "known_error": "In our one test on a magnet of a 4d or 5d metal HSE06's gap was about 2 eV wider than the measured one, and in 44 magnetic insulators of 3d metals it missed by 0.7 eV on average."}, "notes": ["Whether the gap is direct is judged in the zone of the magnetic cell, which is twice as large as the crystal's primitive cell and folds its bands.", "An atomic sphere holds only a third to three quarters of a 4d or 5d ion's spin.", "The remaining notes are on the crystal's structure and ground state.", "r²SCAN can give a metal moments that are too large, or that the real one lacks, and can choose the wrong order."], "caution": "Some of these results are doubtful; see the notes after them.", "structure": {"cell": {"a": 10.948, "b": 4.93, "c": 6.781, "beta": 120.54}, "sites": [["Ca", "4i", 0.0386, 0, 0.2676], ["Ca", "4i", 0.3196, 0, 0.9007], ["Rh", "4i", 0.3667, 0, 0.3884], ["N", "4i", 0.1825, 0, 0.099], ["N", "4i", 0.4778, 0, 0.7146]], "relaxed_in": "r²SCAN", "starting_structure": "a calculated one from the Alexandria database"}, "values": {"band_gap_eV": 0.24, "gap_type": "direct", "least_direct_gap_eV": 0.24, "sizes_of_the_largest_moments_within_atomic_spheres_μB": {"Rh": 0.64, "N": 0.24}}, "ground_state": {"method": "r²SCAN", "program": "dft", "energy_above_hull_meV_per_atom": 51, "band_gap_eV": 0.0, "magnetic_order": "antiferromagnetic"}, "notes_on_the_results": {"notes": ["HSE06 can hold up moments and open a false gap in a compound of a 4d or 5d metal that is really a metal, as many ruthenates and molybdates are.", "The remaining notes are on the crystal's structure and ground state.", "In its magnetic order, a distortion strains the crystal by up to 0.2%, which is averaged out in the structure that is given.", "The ground state's bands, in r²SCAN, touch or overlap only slightly, and that functional can close a real gap.", "The ground state leaves out spin–orbit coupling, which is strong on Rh, and can change or remove the moments, and with them the order and any gap."]}, "run_times": {"this_property": ["HSE06 single point with band energies, 3 runs (20 atoms, 60 k-points, spin-polarised): from 1.7 min (bands at 9 k-points) to 2.0 min (bands at 7 k-points) on 32 vCPUs (Intel Xeon), summing to 5.7 min.", "PBEsol+U single point, 4 runs (20 atoms, 12 k-points, spin-polarised): 11 to 20 s each on 4 vCPUs (Intel Xeon), summing to 63 s.", "PBEsol+U search for the lowest filling of the orbitals (20 atoms, 12 k-points, spin-polarised, light settings): 43 s on 4 vCPUs (Intel Xeon).", "Together these used 3.1 vCPU-hours."]}}